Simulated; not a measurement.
{"formula": "In2S3", "space_group": "Cmc2_1", "property": "effective masses", "method": {"name": "r²SCAN+rVV10 without spin–orbit coupling or phonons, as the bare bands' conductivity masses, averaged over each edge's carriers at 300 K", "program": "The DFT code and BoltzTraP2 26.3.1", "known_error": "In our tests against HSE06 with spin–orbit coupling, r²SCAN's mean masses were 8% off for the electrons of 12 semiconductors and 13% off for the holes of nine, which were mostly too light."}, "notes": ["The layers lie in the ac plane.", "A carrier's mass is the harmonic mean over directions.", "The distance to the next band is the least at one k-point, among the states within 0.1 eV of the edge.", "Coordinates of k are in the reciprocal axes of the conventional cell.", "The remaining notes are on the crystal's structure and ground state.", "The gap in r²SCAN+rVV10 is typically 20 to 30% too narrow, by our tests."], "values": {"electron_mass_mₑ": 0.19, "electron_masses_by_direction_mₑ": {"along a": 0.18, "along c": 0.19, "along b": 0.2}, "electron_mass_within_layers_mₑ": 0.19, "electron_density_of_states_mass_mₑ": 0.18, "effective_density_of_conduction_states_at_300_K_per_cm3": 2e+18, "conduction_bottom_at": "Γ", "distance_to_the_next_conduction_band_eV": 1.1, "hole_mass_mₑ": 0.96, "hole_masses_by_direction_mₑ": {"along b": 0.54, "along a": 1.1, "along c": 2.6}, "hole_mass_within_layers_mₑ": 1.6, "hole_density_of_states_mass_mₑ": 4.5, "effective_density_of_valence_states_at_300_K_per_cm3": 2.4e+20, "valence_top_at": "near k = (0.19, 0.58, 0.03)", "distance_to_the_next_valence_band_eV": 0.0}, "structure": {"cell": {"a": 3.947, "b": 18.92, "c": 6.377}, "sites": [["In", "4a", 0, 0.1125, 0], ["In", "4a", 0, 0.3326, 0.0503], ["S", "4a", 0, 0.1019, 0.3769], ["S", "4a", 0, 0.2262, 0.7887], ["S", "4a", 0, 0.4382, 0.3229]], "relaxed_in": "r²SCAN+rVV10", "starting_structure": "a calculated one from the Alexandria database"}, "ground_state": {"method": "r²SCAN+rVV10", "program": "dft", "energy_above_hull_meV_per_atom": 20, "magnetic_order": "none"}, "notes_on_the_results": {"notes": ["The remaining notes are on the crystal's structure and ground state.", "The crystal lies 20 meV per atom above another structure of this formula, a measured one (COD 4000813) in space group I4_1/amd."]}, "run_times": {"this_property": ["r²SCAN+rVV10 single point with band energies, 6 runs (10 atoms, 36 k-points): from 8 s (bands at 62 k-points) to 16 s (bands at 283 k-points) on 16 vCPUs (AMD EPYC), summing to 75 s.", "r²SCAN+rVV10 single point with band energies (10 atoms, 36 k-points, bands at 1 k-point): 7 s on 4 vCPUs (Intel Xeon).", "BoltzTraP2, band interpolation and Boltzmann transport (10 atoms, 6 bands, 812 irreducible k-points): 27 s on 4 vCPUs (Intel Xeon).", "Together these used 22 vCPU-minutes."]}}